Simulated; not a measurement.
{"property": "charge levels of a point defect", "host": "zinc-blende CdTe", "formula": "CdTe", "space_group": "F-43m", "defect": "As on a site of Te", "symbol": "As_Te", "method": "The defects' values and the gaps are calculated by DFT, and not measured. The main ones are the hybrid HSE06's, with r²SCAN's beside them where those were obtained. The program is the DFT code, a plane-wave PAW code, at 420 eV, with one mean-value k-point in each supercell. In every functional the cell is held at r²SCAN's lattice, and the host's sites and the distances between them are r²SCAN's. At each charge r²SCAN relaxed many starts in the small cell (sites, bonds made or broken, spins and random moves), and the best of those in the main cell. HSE06 then relaxed the best few at the charges that might be stable, with further starts where a carrier might settle on one atom. Charged cells have Kumagai and Oba's correction (Phys. Rev. B 89, 195205), by our own code, with the static permittivity. Band edges are the perfect crystal's in the same functional, a hybrid's from a coarse mesh plus r²SCAN's change to a fine one, and they aren't shifted to the measured gap. As a check of the size, r²SCAN's lowest structures were relaxed again in the large cell. There is no spin–orbit coupling, dispersion term or vibrational energy. Each run's spin is collinear and fixed. Open shells with no net spin were tried only on dangling bonds in a covalent crystal, or where some moments had turned over by themselves. Holes on separate anions were mostly tried only with parallel spins, so their net spin is undecided.", "known_error": "Against 60 measured levels of pairs, most of them in Si and none a deep one in an oxide, this method's HSE06 missed by 0.09 eV on average and by at most 0.42, so close levels or spins may be in the wrong order, and 14 of the 60 came out metastable or at or beyond a band's edge. Against 18 measured binding energies HSE06 missed by 0.21 eV on average and by at most 0.74, nearly always binding too strongly. Other functionals' values weren't checked against measurements. Levels in wide-gap oxides and nitrides are probably less sure, since they move with the share of exact exchange. The large cell moved about 95% of r²SCAN's levels and bindings by 0.09 eV or less, though it tends to move a layered host's further. Searching 61 defects again, with three times the random moves, found a lower state in HSE06 for 5 of them, by 0.2 to 0.5 eV, and at 7 of 183 stable charges.", "definitions": "Each charge has the lowest sites, shape and spin that were found for it, so a level may join states on unlike sites. Levels are thermodynamic. Stable charges, structures and unlabelled values are HSE06's. A level at or just beyond an edge is of a localised state, and may lie inside the real gap, above all where HSE06's is too narrow. Another functional's values are for the same charges, from its own valence band, and may lie outside its own gap. They're left out where no such state was obtained in it, or its lowest isn't counted. A state isn't counted if a carrier has over 30% of its weight spread on the far half of the atoms, so shallow, hydrogen-like levels are missing, and such a donor or acceptor shows as charged across the gap. Nor is one in which the host breaks down at an extreme charge, by joining its anions with more holes than the parts bring or by further atoms leaving their sites, though most that have a milder charge's shape do count, as do most pairs with v_O at +2. Such states weren't searched in full. A state's energy is its cell's less the perfect cell's, with its electrons exchanged at the valence band's top and no reservoir for its atoms. Its nearest atoms are in Å from its middle. An atom's moment is the spin in its share of the cell, which can be a neighbour's dangling bond's. A small v is a vacancy.", "notes_with_values_in_HSE06_unless_they_name_another_method": ["Some of these results are doubtful; see the notes after them."], "band_gap_eV": {"HSE06": 1.51, "r2SCAN": 1.17}, "stable_charges_in_HSE06": [1, -1], "charge_transition_levels": [{"transition": "(+1/-1)", "above_valence_band_eV": {"HSE06": 0.19}, "below_conduction_band_in_HSE06_eV": 1.32}], "levels_of_metastable_charges_between": [{"transition": "(+1/0)", "above_valence_band_eV": {"HSE06": 0.23}, "below_conduction_band_in_HSE06_eV": 1.28}, {"transition": "(0/-1)", "above_valence_band_eV": {"HSE06": 0.15}, "below_conduction_band_in_HSE06_eV": 1.36}], "states": [{"method": "HSE06", "charge": 1, "stable_for_fermi_levels_eV": [0.0, 0.19], "net_spin_μB": 0, "structure": "One As lies between the sites, with 3 Cd at 2.61 to 2.67 Å and 1 Te at 2.68 Å. One Te lies between the sites, with 1 As at 2.68 Å and 3 Cd at 2.88 to 3.06 Å. A 4-fold site of Te is empty, 3.66 Å from the As and 1.03 Å from the Te. A 4-fold site of Te is empty, 1.05 Å from the As and 3.69 Å from the Te. The two empty sites are 4.64 Å apart. Those two atoms are 2.68 Å apart.", "energy_eV": {"HSE06": 2128.885}, "of_which_Kumagai_Oba_correction_eV": 0.068, "nearest_atoms": ["As 0.94 -0.17 -0.94", "Te -0.95 -0.18 0.95", "Cd 0.32 2.29 -0.33", "Cd 3.04 -1.46 0.09", "Cd -0.09 -1.46 -3.04", "Cd 0.15 -1.63 3.18", "Cd -3.18 -1.63 -0.15", "Cd -3.61 2.20 3.61", "Cd 3.63 2.21 -3.64"]}, {"method": "HSE06", "charge": 0, "stable_for_fermi_levels_eV": null, "net_spin_μB": 1, "structure": "One As lies on a 4-fold site of Te, with 4 Cd at 2.61 to 2.77 Å. Its largest moments, in μB, are 0.40 on As.", "energy_eV": {"HSE06": 2129.114}, "of_which_Kumagai_Oba_correction_eV": 0}, {"method": "HSE06", "charge": -1, "stable_for_fermi_levels_eV": [0.19, 1.51], "net_spin_μB": 0, "structure": "One As lies on a 4-fold site of Te, with 4 Cd at 2.59 Å.", "energy_eV": {"HSE06": 2129.269}, "of_which_Kumagai_Oba_correction_eV": 0.112, "nearest_atoms": ["As 0.00 0.00 0.00", "Cd -1.49 1.49 1.49", "Cd -1.49 -1.49 -1.49", "Cd 1.49 1.49 -1.49", "Cd 1.49 -1.49 1.49"]}], "search": {"charges_tried": [-3, -2, -1, 0, 1, 2, 3], "r2SCAN_relaxations_in_the_small_cell": 354, "r2SCAN_relaxations_in_the_main_cell": 26, "HSE06_relaxations": 8}, "host_crystal": {"lattice": "relaxed in r²SCAN", "primitive_cell_Å": ["3.2787 -3.2787 0.0000", "-3.2787 0.0000 -3.2787", "3.2787 3.2787 0.0000"], "atoms_Å": ["Cd 0.0000 0.0000 0.0000", "Te 1.6394 -1.6394 -1.6393"], "static_permittivity_in_r2SCAN_xx_yy_zz": [10.7, 10.7, 10.7], "supercells": {"small": {"atoms": 64, "nearest_image_Å": 13.1}, "main": {"atoms": 216, "nearest_image_Å": 19.7, "matrix": [[-3, -6, -3], [-3, 0, 3], [-3, 0, -3]], "k_point": [0.23, -0.23, -0.25]}, "large": {"atoms": 304, "nearest_image_Å": 24.1}}}, "notes_on_the_results": {"notes_with_values_in_HSE06_unless_they_name_another_method": ["As_Te(+1) has more of the host's atoms off their sites than at -1, so its further carriers may be held by the rearranged host as much as by the defect."]}, "run_times": ["search of many r²SCAN relaxations, four at a time, in the small cell, 7 runs (64 atoms): 1,598 to 4,313 s each on 16 vCPUs (AMD EPYC).", "r²SCAN relaxation, in the main cell, 23 runs: 7 to 46 s each on one H100.", "r²SCAN relaxation, in the main cell, 4 runs: 568 to 1,536 s each on 16 vCPUs (AMD EPYC).", "HSE06 band edges, in the primitive cell (2 atoms): 16 s on 32 vCPUs (AMD EPYC).", "r²SCAN band edges, in the primitive cell, 2 runs (2 atoms): 8 to 29 s each on 32 vCPUs (AMD EPYC).", "HSE06 relaxation, in the main cell, 9 runs: 29 to 209 s each on one H100.", "r²SCAN relaxation, in the large cell, 4 runs: 12 to 33 s each on one H100."]}